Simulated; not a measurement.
{"series": "IrI3*, on the clean faces of conductors", "what_changes": "the face", "about": "These values are gathered from the members' own records, and the series may have further members that aren't given here. A pair of members is compared in the methods that have both. The methods disagree on it if two put it in opposite orders, each by more than any stated margin, and it's otherwise too close to tell if one is within that margin. Signs are counted likewise. A percentage is null where the mean size is within the margin. Agreement between methods doesn't show that they're right.", "quantities": [{"quantity": "the energy of IrI3(g) → IrI3*, in eV", "methods_and_checks": ["Plane-wave PAW DFT. rev-vdW-DF2 made the structures and vibrations, from starts that learned potentials proposed, and r²SCAN+rVV10, optB88-vdW and RPBE are single points on those structures. optB88-vdW is close kin to rev-vdW-DF2, so their agreement shows little, and RPBE has no dispersion, so it binds large fragments too weakly. A star marks what is adsorbed. Each fragment is alone in its cell on a clean face, where a film that grows is crowded and rough. Energies are electronic, with no zero-point energy unless they say so. Against 9 binding energies of H, O and small molecules on Ru, Rh and Ir, derived from measurements, the mean absolute error was 0.33 eV (29% of the mean size) in rev-vdW-DF2, 0.49 (43%) in r²SCAN+rVV10, 0.33 (29%) in optB88-vdW and 0.29 (25%) in RPBE. In rev-vdW-DF2, all of them were too strong. RPBE's error is mostly that of NH₃ and two alkanes, which it binds too weakly or not at all. In rev-vdW-DF2, 7 differences between them of over 0.2 eV (0.61 on average) were 25% off, and 100% had the right sign. So rev-vdW-DF2 missed our pass mark (0.2 eV and 25%, with differences under 50% off and 85% right in sign). Trends between faces are barely tested. No measured case had a halogen, a precursor or a large ligand, or was on Mo or a compound. In all 26 whole reactions that were checked against tabulated enthalpies (of metal halides, carbonyls and RuO₄), all four methods put the way from the gaseous precursor to the film too far uphill, by a mean 1.6 to 1.9 eV a molecule (47% to 57% of the mean size). Their spread doesn't show this error, and how it's shared among the steps is unknown."], "members": [{"member": "Ir(111)", "rev-vdW-DF2": -6.18, "r²SCAN+rVV10": -6.66, "optB88-vdW": -6.01, "RPBE": -4.01}, {"member": "IrAl(110)", "note": "In DFT 2 of its 5 starts didn't stay whole, and the lowest of those became IrI2* + I*, so this minimum may be a high and short-lived one, whose energy is no guide to how strongly the face binds it.", "rev-vdW-DF2": -5.9, "r²SCAN+rVV10": -6.32, "optB88-vdW": -5.69, "RPBE": -3.95}, {"member": "IrSi(011)", "rev-vdW-DF2": -5.32, "r²SCAN+rVV10": -5.63, "optB88-vdW": -5.15, "RPBE": -3.52}], "agreement": {"margin": 0.05, "all methods but RPBE": {"on_each_member's_sign": {"agree": 3, "disagree": 0}, "on_each_pair's_order": {"agree": 3, "disagree": 0}}, "all methods": {"on_each_member's_sign": {"agree": 3, "disagree": 0}, "on_each_pair's_order": {"agree": 3, "disagree": 0}}, "r²SCAN+rVV10 against rev-vdW-DF2": {"on_each_member's_sign": {"agree": 3, "disagree": 0}, "on_each_pair's_order": {"agree": 3, "disagree": 0}, "mean_difference": -0.403, "mean_absolute_difference_as_percent_of_the_mean_size": 7.0, "mean_absolute_difference_in_changes_between_members_as_percent_of_their_mean_size": 19.8}, "optB88-vdW against rev-vdW-DF2": {"on_each_member's_sign": {"agree": 3, "disagree": 0}, "on_each_pair's_order": {"agree": 3, "disagree": 0}, "mean_difference": 0.183, "mean_absolute_difference_as_percent_of_the_mean_size": 3.2, "mean_absolute_difference_in_changes_between_members_as_percent_of_their_mean_size": 4.7}, "RPBE against rev-vdW-DF2": {"on_each_member's_sign": {"agree": 3, "disagree": 0}, "on_each_pair's_order": {"agree": 3, "disagree": 0}, "mean_difference": 1.97, "mean_absolute_difference_as_percent_of_the_mean_size": 34.0, "mean_absolute_difference_in_changes_between_members_as_percent_of_their_mean_size": 43.0}}}]}